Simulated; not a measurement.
{"formula": "CoAuSb6", "space_group": "C2/m", "property": "plasma frequency and Fermi velocity", "method": {"name": "r²SCAN+rVV10", "program": "The DFT code and BoltzTraP2 26.3.1", "known_error": "In our tests on 28 metals, its plasma frequencies missed the measured ones by 13% in the median and were mostly too high, most of all in the magnets Fe and FeSn, at 1.7 and 2.6 times the measured."}, "notes": ["BoltzTraP2 interpolated the bands from 2858 irreducible k-points. The sums over the Fermi surface are at 300 K, without spin–orbit coupling. The plasma frequency is Drude's, unscreened. All electrons are taken to have one mean free path λ, which isn't calculated. Correlations that make electrons heavier are left out.", "These are the figures of the magnetic order that is given, and can change much with that order.", "The remaining notes are on the crystal's structure and ground state.", "r²SCAN puts the magnetic metals Cr, Fe and Co too low in energy beside many of their compounds, so one that has been made can seem unstable, most of all where that element is among its competing phases."], "caution": "The crystal's structure or ground state is in some doubt; see the notes after the results.", "structure": {"cell": {"a": 13.199, "b": 9.315, "c": 9.394, "beta": 134.43}, "sites": [["Co", "4e", 0.25, 0.25, 0], ["Au", "4f", 0.25, 0.25, 0.5], ["Sb", "4i", 0.143, 0, 0.2919], ["Sb", "4i", 0.1718, 0, 0.0126], ["Sb", "8j", 0.0156, 0.345, 0.8588], ["Sb", "8j", 0.1539, 0.1582, 0.6698]], "relaxed_in": "r²SCAN+rVV10", "starting_structure": "a calculated one from the Alexandria database"}, "values": {"plasma_frequency_eV": 3.17, "rms_fermi_velocity_1e5_m_per_s": 4.3, "resistivity_times_mean_free_path_1e-16_ohm_m2": 23.1, "lowest_plasma_frequency_eV": 2.98, "highest_plasma_frequency_eV": 3.39, "resistivity_times_mean_free_path_along_best_axis_1e-16_ohm_m2": 20.3, "resistivity_times_mean_free_path_along_worst_axis_1e-16_ohm_m2": 26.3, "spin_polarisation_of_current_percent": 35}, "ground_state": {"method": "r²SCAN+rVV10", "program": "dft", "energy_above_hull_meV_per_atom": 77, "magnetic_order": "ferromagnetic", "kind_of_order_is_decided_in_this_method": false}, "notes_on_the_results": {"notes": ["The plasma frequency is 3.39 eV at 22° from c, 3.11 at 22° from the normal to the bc plane and 2.98 along b, with a root mean square of 3.17.", "The resistivity times λ is 20.3 × 10⁻¹⁶ Ω m² at 14° from the normal to the ab plane, 23.6 at 14° from a and 26.3 along b, with a harmonic mean of 23.1.", "The mean plasma frequency is 2.60 eV for the majority spin and 1.81 eV for the minority spin, which add in squares. In these sums the two spins have 0.31 and 0.23 states per eV and atom, with root-mean-square velocities of 4.66 and 3.76 × 10⁵ m/s. With one relaxation time, the current's spin polarisation is 35%, in favour of the majority spin.", "The remaining notes are on the crystal's structure and ground state.", "The magnetic order is undecided, since the lowest states are too close to rank with confidence. DFT often gives a metal weak moments that the real one lacks, so this one's may not be real."]}, "run_times": {"this_property": ["r²SCAN+rVV10 single point with band energies, 14 runs (16 atoms, 6×6×6 k-mesh, spin-polarised): from 73 s (bands at 320 k-points) to 6.2 min (bands at 375 k-points) on 16 vCPUs, summing to 44 min.", "BoltzTraP2, band interpolation and Boltzmann transport, 5 runs (16 atoms, 12 bands): from 3 s (375 irreducible k-points) to 25 s (2,858 irreducible k-points) on 4 vCPUs (AMD EPYC), summing to 44 s.", "Together these used 12 vCPU-hours."]}}